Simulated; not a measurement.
{"film": "RuAl", "face": "RuAl(100)", "precursor": "Ru(acac)3", "co_reactants": ["Al(CH3)2Cl", "H2"], "abbreviations": {"Hacac": "acetylacetone (enol), C5H8O2", "acac": "acetylacetonate, C5H7O2"}, "about": "A calculated cycle of thermal atomic layer deposition (ALD), in growth on one face of the film itself, so it says nothing of nucleation on another material. Its values are calculated, and use a measurement only where they say so. The precursor and the process may never have been tried, and volatility wasn't calculated. * marks an adsorbed species, (g) a gas and (s) a solid. Formulas show which atoms are joined, and no multiple bonds.", "caveat": "In rev-vdW-DF2's tests of this slab with Cl, CO and an adatom, a finer k-mesh than the energies' moved an energy of adsorption by up to 0.02 eV (0.9%), a wider cell (where the site was the same) by 0.02 eV (0.9%), and more held layers by 0.02 eV (1.2%), where the percentages are of those energies' mean size.", "series": ["Thermal ALD on RuAl(100) with Al(CH3)2Cl and then H2, in which the metal's precursor changes", "Thermal ALD on RuAl(100) from Ru(acac)3, in which the co-reactant changes", "Thermal ALD from Ru(acac)3 and Al(CH3)2Cl and then H2, in which the film or its face changes"], "conditions": "Ru(acac)3 at 10 Pa for 2 s, then Al(CH3)2Cl at 100 Pa for 10 s, then H2 at 100 Pa for 10 s, each followed by 5 s in vacuum. Single Al(CH3)2Cl units are in equilibrium with larger molecules, which are taken to land as such units with no barrier.", "method": {"slab": "The slab was cut from the crystal at rev-vdW-DF2's lattice (a = 2.993 Å), and is 8.8 Å thick, with its lowest 57% of atoms held and Al outermost. In rev-vdW-DF2 it had the lowest surface energy of 8 endings of 5 low-index faces that aren't polar, each in its smallest cell, at chemical potentials midway between those of the film's equilibria with its two neighbouring solids.", "dft": "Plane-wave PAW DFT in our DFT code. Each adsorbed fragment and each step was calculated alone on a slab about 11 to 14 Å wide. Learned potentials proposed poses and paths, and rev-vdW-DF2 gave the structures and the adsorbates' harmonic vibrations. r²SCAN+rVV10, optB88-vdW and RPBE are single points on those. optB88-vdW is close kin to rev-vdW-DF2, so their agreement shows little. RPBE has no dispersion, and can leave a molecule unbound on those structures, which acts as a false barrier to its landing, so its kinetics means little for bulky precursors.", "network": "The steps were listed by rule: the loss of each ligand, the scissions of small fragments, chosen transfers of H and of ligands, and the ways to volatile products. A step outside that list may be faster. A metal complex or silane that any of our cycles doses is taken only in the pose in which it lands, even where a step makes it on the face. Some have a form that is lower by 0.2 to about 2 eV, so such a step can be far too slow. A larger ligand breaks down only by the one or two routes that a rough search with the learned potential PET-MAD found easiest, and takes H in one order. That choice matters: for one Ru precursor, adding other cycles' carbon fragments cut the growth 7 to 600 times, and the precursor's own deposition thousands of times. The co-reactant by itself runs on all this cycle's steps, which depend on the precursor's ligands, so its own deposit, and whether growth counts as self-limited, can differ greatly between cycles on one face.", "rates": "Harmonic transition-state theory, on the adsorbates' own modes less a saddle's lowest, with those under 50 cm⁻¹ raised to that, and ideal gases with their full entropy. There's no tunnelling, and equivalent paths count once. Diffusion and a molecule's landing in its adsorbed state are assumed to have no barrier. An atom joins or leaves a solid, with no barrier, as a bare adatom. On a flat face a lone one usually lies well above the solid, so the last ligand may leave more easily at a real step or island. A metal atom can also do so with one of the face's O, as at a kink, and in a further run with one halogen. Either can give etching, which may or may not be real. Where DFT's layers of a compound film's own elements, or of Al or Zn, gather into islands, atoms also pass straight between those and the solids, which can speed etching as well as growth, though a step's values are a lone adatom's. Other atoms first have to leave theirs.", "simulation": "Our own mean-field rate equations, with 15 sites a nm² and nothing fitted to measurements, ran from the clean face for up to 100 cycles. Residues can go on building up for thousands, so even a growth that isn't marked as still changing may later fall, or stop. By-products never return, one with a metal, Si or B but no C or H leaves no faster than its vapour pressure in that functional allows (where it isn't also a reactant, and the calculated solids and 100 Pa of O2 can make it up; RPBE's is often many powers of ten above the others', and can give false etching), and the face keeps its structure. In a cycle, residues stay on top and block the face, and a solid that their chemical potentials favour is only noted. The precursor was also run by itself, on the steps that all its cycles on this face share, and once more with its metal's carbides, nitrides, oxides and phosphides free to grow and one atomic layer of the film within reach. Any carbon of its own can also become graphite, with no barrier, in a third such run, and in no other. In those three its own O, and its N except on a nitride, are crowded as its other fragments are. No other solid has a surface of its own, so the model can miss the growth of an oxide that ends a real window. The cycles ended sooner only where they repeated exactly, or were very slow to integrate. Any others are marked as still changing if their deposit varied by over 5% plus 0.005 atoms a nm² in the last 30, unless they swing. A swing's mean can depend on the time steps. The metal and each calculated compound of the film's two elements can grow, with no barrier to nucleation or to mixing, though a bare metal atom reaches a compound only through its pure solid, and one atomic layer of the earlier film can react in each cycle, or in the whole of a reactant's run by itself. Many windows rest on that depth. Bare foreign adatoms that are under 1e-20 a site name no solid, unless the face also holds islands of them, or bare carbon chains. A gas whose solids weren't calculated is assumed to have another halide's vapour pressure: RuCl3 takes RuI3's. In rev-vdW-DF2 at 300 °C, 37 pairs of one metal's like chlorides, bromides and iodides, of which at least one was under 100 Pa, differed by a mean 0.8 powers of ten (6% of the free energy of vaporisation), and Mo's and Rh's fluorides by up to 4.", "crowding": "A fragment's binding weakens as in DFT's layers of it, or of one with the same two or more atoms other than H, and steeply beyond the densest, which a small cell can make too sharp for a large ligand. Any other, and NH3, is raised by the layer's spreading pressure times its van der Waals footprint, and if it's volatile by at most its binding. Any attraction in DFT's layers is left out, unless single atoms gather into islands. A gas with a calculated vapour pressure counts as volatile above 1e-4 Pa, a sharp switch that can itself start or stop the growth. Only this cycle's own layers lend their curves, so another cycle on this face may crowd the same fragment differently. A molecule that may lie on top of the layer takes almost no room, so one that evaporates slowly can pile up past a layer. A metal complex's saddle is raised as its reactants are, and any other by the mean of its two sides. There are no hydrogen bonds between unlike species, so NH3 and H2O are hindered too much. In 5678 of our rev-vdW-DF2 calculations of a fragment or a saddle in a layer of another, made after this rule was chosen, the mean rise was 0.52 eV, and 0.80 eV by this rule, whose mean error was 0.50 eV (77% of the rises' mean size). 40% of those layers were of O, CO, Cl or F, and 75% on pure metals. A full layer can jam, since a step's products need their whole size in it, which can give a false lack of growth. Growth can be very sensitive to those sizes: making one residue 7% smaller cut one cycle's a hundredfold, and giving fragments that differ only in H their own sizes, in place of one, moved some onsets by over 200 K, in several functionals alike. The model also assumes that H crowds only H, that bare metal atoms crowd only each other, that a co-reactant's own O, N, halogen, Si, B, Al or Zn species crowd only each other (but for O beside a halide or oxide precursor), and that all the rest crowd each other. In DFT's layers those groups do crowd each other. The assumption stands in for a real layer's defects and for reactions on top of it, so the groups' amounts can add up to more than a real face holds. One further run has a single group. Where a layer was calculated in two cells, and its lone fragment binds more strongly in the wider one than in the narrower, that gain is left out, as is any smaller repulsion."}, "checks_against_measurements": ["This model missed our pass mark against published processes (70% of each outcome right, and temperatures within 50 K, better than guessing their median and 75% in order). So did an earlier version, whose cases guided its changes. It ran at its own doses, on flat faces, and is fitted to no case, but wasn't built blind to any. Growth counted, self-limited or not, at any temperature that the paper tried, unless one foreign solid stayed favoured. The figures are rev-vdW-DF2's. Its new cases are too few for a pass. Of 6 processes that grew the metal, it grew it in 3, but all of those are just old cases with one more dose. In 6 that grew an oxide or a nitride, it grew no metal, but nothing else either. For 7 precursors, its temperatures of decomposition were a mean 219 K from the published ones (42% of the absolute temperature; +162 K with its sign), or 120 K (23%; +40 K) if their carbon can become graphite, against 85 K for guessing their median. Many of the published ones are only upper bounds, and one is disputed. On the old cases, which are no test of the changes, it grew the metal in 19 of the 24 that did (RPBE in 4, and rev-vdW-DF2 in 2 if every adsorbate crowds every other), and wrongly in 3 of the 11 that didn't. It was off by 78 K (16%; +58 K) in 18 lowest reported temperatures of growth, against 47 K for guessing, and by 267 K (50%; +255 K) in 8 of decomposition, or 126 K (24%; +37 K) with graphite, against 86 K. Temperatures outside 50 to 650 °C count as those ends, and without graphite 9 of the 15 precursors didn't decompose below 650 °C. Most of the processes that grew the metal burn the ligands of Ru, Rh or Ir, and none confirms the model's growth from a chloride, or of a silicide or an aluminide.", "Against the tabulated enthalpies of 26 whole reactions of 12 precursors (halides, carbonyls and RuO₄), for each molecule of precursor, the mean absolute error was 1.57 eV (47% of the mean size) in rev-vdW-DF2, 1.59 (47%) in r²SCAN+rVV10, 1.94 (57%) in optB88-vdW and 1.76 (52%) in RPBE. Every one was too far uphill in every method, so the methods' spread doesn't show this error. VASP repeated three of them in all but RPBE, and was a further 0.05 to 0.36 eV uphill (2% to 13% of the error). In rev-vdW-DF2, 93 differences between them of over 0.3 eV (5.1 on average) were 15% off, and 95% had the right sign. So rev-vdW-DF2 missed our pass mark (0.5 eV and 15%). For 3 that burn two precursors' ligands, the mean absolute error was 5.53 eV (8.9% of the mean size) in rev-vdW-DF2, 4.46 (7.1%) in r²SCAN+rVV10, 5.67 (9.1%) in optB88-vdW and 4.88 (7.8%) in RPBE. So rev-vdW-DF2 missed our pass mark (the same).", "Against 15 barriers of small molecules on Ru, Rh, Ir and NiAl, derived from measurements (three are those of functionals that match molecular beams, one of them RPBE), the mean absolute error was 0.41 eV (46% of the mean size) in rev-vdW-DF2, 0.50 (55%) in r²SCAN+rVV10, 0.35 (39%) in optB88-vdW and 0.16 (18%) in RPBE. On average rev-vdW-DF2 put the 7 from the gas 0.56 eV (77%) too low, the 5 splittings on the surface 0.29 eV (31%) too low and the 3 recombinations 0.28 eV (22%) too high. In rev-vdW-DF2, 29 differences between them of over 0.2 eV (0.87 on average) were 58% off, and 86% had the right sign. So rev-vdW-DF2 missed our pass mark (0.2 eV and 25%, with differences under 50% off and 85% right in sign). RPBE met it. Trends between faces are barely tested. No measured case had a halogen, a precursor or a large ligand, or was on Mo or a silicide.", "Against 9 binding energies of H, O and small molecules on Ru, Rh and Ir, derived from measurements, the mean absolute error was 0.33 eV (29% of the mean size) in rev-vdW-DF2, 0.49 (43%) in r²SCAN+rVV10, 0.33 (29%) in optB88-vdW and 0.29 (25%) in RPBE. In rev-vdW-DF2, all of them were too strong. RPBE's error is mostly that of NH₃ and two alkanes, which it binds too weakly or not at all. In rev-vdW-DF2, 7 differences between them of over 0.2 eV (0.61 on average) were 25% off, and 100% had the right sign. So rev-vdW-DF2 missed our pass mark (0.2 eV and 25%, with differences under 50% off and 85% right in sign). Trends between faces are barely tested. No measured case had a halogen, a precursor or a large ligand, or was on Mo or a compound."], "this_network": {"fragments": 97, "steps": {"with a saddle": 132, "with no saddle on their lowest proposed path": 6, "with an estimated top": 5, "dropped, since a fragment of theirs falls apart by itself": 1}, "layers": 16}, "how_steps_are_given": "Each functional's list is the reaction energy and the barrier (electronic, in eV), and log10 of the rate constant per second at 200, 300 and 400 °C. All are for the bare face, and count from reactants that lie apart, so crowding changes them. A rate is the constant times each reactant's coverage, and a landing's is for one site at its dose's pressure. The bonds and the prefactor are rev-vdW-DF2's, and the prefactor goes with the electronic barrier at 300 °C. The lists of fastest steps rank only scissions, chosen transfers and desorption, and not additions or most other reverse steps, which may be faster.", "cycle": {"simulation": "rev-vdW-DF2's at 475 °C", "outcome": "self-limited growth, off the film's composition, with solid Al2O3 favoured", "its last cycle's balance for each Ru atom, to two figures, without traces but with side reactions, which an endless supply of gas can make huge": "Ru(acac)3(g) + 10 [Al(CH3)2Cl]2(g) + 260000 Al(CH3)2Cl(g) + 3 H2(g) → 0.13 Ru4Al13(s) + 0.46 RuAl2(s) + 0.029 RuAl6(s) + 130000 Al(CH3)3(g) + 2.5 AlH(CH3)2(g) + 130000 Al(CH3)Cl2(g) + 5.3 AlCl3(g) + 1700 AlCl(g) + 0.051 CH3CHCHC(CH3)O(g) + 0.2 CH3CCC(CH3)O(g) + 0.13 CH2CCHCCH(g) + 0.67 CH3CHO(g) + 2.4 CH3CCH(g) + 0.077 C2H4(g) + 0.17 HCHO(g) + 2 C2H2(g) + 0.92 CO(g) + 3400 CH3(g) + 3.9 H2O(g)", "route": "One closed route along that cycle's net flows, for one unit of Ru4Al13. Others run beside it, so its net reaction needn't be the balance.", "net": {"reaction": "4 Ru(acac)3(g) + 26 Al(CH3)2Cl(g) + 12 H2(g) → Ru4Al13(s) + 13 Al(CH3)Cl2(g) + 6 CH3CCC(CH3)O(g) + 6 CH3CHO(g) + 6 CH3CCH(g) + 39 CH3(g) + 12 H2O(g)", "electronic energy, and free energy at 200, 300 and 400 °C with each gas at 1 bar, in eV": {"rev-vdW-DF2": [84.46, 51.45, 45.21, 39.06], "r²SCAN+rVV10": [79.27, 46.26, 40.02, 33.86], "optB88-vdW": [85.63, 52.62, 46.38, 40.22], "RPBE": [72.37, 39.36, 33.12, 26.97]}, "agreement": "The functionals agree on the sign at 300 °C, where they differ by up to 13.26 eV, or 32% of its mean size.", "by_other_methods": {"about": "Enthalpy at 298 K, partly from measurement. The gases and the solid's free atoms are in each method, in Gaussians, with rev-vdW-DF2's vibrations. The atoms condense by their elements' measured enthalpies of sublimation (CRC Handbook, 2000), and a compound forms from its elements in rev-vdW-DF2. It has no spin–orbit coupling, whose lowering of a heavy atom would put deposition further downhill. No rate or simulation uses it. Against the tabulated enthalpies of 12 reductions of gaseous halides and oxides by H₂, the mean absolute error was 0.46 eV (20% of the mean size) in ωB97M-V, 0.55 (23%) in ωB97M(2) and 0.35 (15%) in CCSD(T). So ωB97M-V missed our pass mark (0.5 eV and 15%). On the 26 reactions by which the slabs' methods were checked, the mean absolute error was 0.72 eV (21% of the mean size) in ωB97M-V, 0.85 (25%) in ωB97M(2) and 0.32 (9.4%) in CCSD(T). On the 3 that burn ligands, the mean absolute error was 1.68 eV (2.7% of the mean size) in ωB97M-V, 1.68 (2.7%) in ωB97M(2) and 0.32 (2.1%) in CCSD(T) (on the 1 that gave a value). No scored case had Rh or Ir.", "enthalpy_at_25_°C_eV": {"ωB97M-V": 79.89, "ωB97M(2)": 80.67}}}, "doses": [{"dose": "Ru(acac)3", "sum": "8/5 Ru4Al13(s) + 4 Ru(acac)3(g) → 52/5 RuAl2(s) + 6 CH3CCC(CH3)O(g) + 6 CH3CHO(g) + 6 CH3CCH(g) + 12 O*", "steps": [{"step": "Ru(acac)3(g) → Ru(acac)3*", "times": "4", "rev-vdW-DF2": [0.0, 3.6, 3.6, 3.5], "r²SCAN+rVV10": [-3.42, 0.0, 3.6, 3.6, 3.5], "optB88-vdW": [-3.85, 0.0, 3.6, 3.6, 3.5], "RPBE": [-0.87, 0.0, 3.6, 2.3, 1.3]}, {"step": "Ru(acac)3* → Ru(acac)2* + acac*", "times": "4", "note": "Its top isn't a converged saddle, but is held where a learned potential's was.", "rev-vdW-DF2": [7.8, 8.8, 9.4], "r²SCAN+rVV10": [-4.04, 0.48, 8.4, 9.3, 9.9], "optB88-vdW": [-4.34, 0.52, 7.9, 8.9, 9.6], "RPBE": [-3.95, 0.76, 5.4, 6.8, 7.7], "log10_prefactor": 13.5}, {"step": "Ru(acac)2* → Ru(acac)* + acac*", "times": "4", "rev-vdW-DF2": [0.44, 0.88, 4.1, 5.7, 6.9], "r²SCAN+rVV10": [0.81, 0.9, 3.8, 5.5, 6.7], "optB88-vdW": [0.41, 0.88, 4.1, 5.7, 6.9], "RPBE": [0.11, 0.66, 6.4, 7.7, 8.5], "bonds_at_the_saddle": "Ru–C 3.15 Å", "log10_prefactor": 13.4}, {"step": "Ru(acac)* → Ru* + acac*", "times": "4", "note": "Its lowest proposed path only rose, with no saddle, so the barrier is a lower bound for that path.", "rev-vdW-DF2": [8.6, 9.3, 9.8], "r²SCAN+rVV10": [0.61, 0.61, 5.8, 6.9, 7.8], "optB88-vdW": [0.27, 0.27, 9.4, 10.0, 10.4], "RPBE": [0.25, 0.25, 9.6, 10.2, 10.5], "log10_prefactor": 12.3}, {"step": "acac* → CH3C(O)CC(CH3)O* + H*", "times": "6", "rev-vdW-DF2": [-0.01, 0.95, 5.5, 7.1, 8.2], "r²SCAN+rVV10": [0.02, 0.82, 6.9, 8.2, 9.2], "optB88-vdW": [-0.07, 1.06, 4.3, 6.1, 7.4], "RPBE": [-0.3, 0.83, 6.8, 8.2, 9.1], "bonds_at_the_saddle": "C–H 1.41 Å", "log10_prefactor": 15.4}, {"step": "acac* → CH3C(CH)O* + CH3CO*", "times": "6", "rev-vdW-DF2": [0.44, 0.46, 8.3, 9.1, 9.7], "r²SCAN+rVV10": [0.48, 0.48, 8.4, 9.2, 9.8], "optB88-vdW": [0.36, 0.41, 8.8, 9.6, 10.1], "RPBE": [0.0, 0.36, 9.4, 10.0, 10.5], "bonds_at_the_saddle": "C–C 2.15 Å", "log10_prefactor": 13.2}, {"step": "CH3C(O)CC(CH3)O* → CH3CCC(CH3)O* + O*", "times": "6", "rev-vdW-DF2": [0.4, 1.08, 1.5, 3.4, 4.8], "r²SCAN+rVV10": [0.63, 1.21, 0.1, 2.3, 3.8], "optB88-vdW": [0.28, 1.02, 2.2, 4.0, 5.2], "RPBE": [0.49, 1.41, -2.0, 0.5, 2.3], "bonds_at_the_saddle": "C–O 1.98 Å", "log10_prefactor": 13.0}, {"step": "CH3CCC(CH3)O* → CH3CCC(CH3)O(g)", "times": "6", "rev-vdW-DF2": [2.94, 2.94, -11.6, -6.2, -2.5], "r²SCAN+rVV10": [2.92, 2.92, -11.3, -6.0, -2.3], "optB88-vdW": [3.07, 3.07, -12.9, -7.3, -3.4], "RPBE": [1.91, 1.91, -0.6, 2.9, 5.2], "log10_prefactor": 19.6}, {"step": "CH3C(CH)O* → CH3C(C)O* + H*", "times": "6", "rev-vdW-DF2": [0.32, 1.39, -0.9, 1.4, 3.1], "r²SCAN+rVV10": [0.38, 1.5, -2.0, 0.5, 2.3], "optB88-vdW": [0.37, 1.49, -2.0, 0.6, 2.3], "RPBE": [0.5, 1.71, -4.2, -1.3, 0.7], "bonds_at_the_saddle": "C–H 1.64 Å", "log10_prefactor": 13.7}, {"step": "CH3C(C)O* → CH3CC* + O*", "times": "6", "rev-vdW-DF2": [0.34, 1.47, -2.1, 0.6, 2.4], "r²SCAN+rVV10": [0.55, 1.63, -3.9, -0.9, 1.2], "optB88-vdW": [0.21, 1.32, -0.5, 1.9, 3.5], "RPBE": [0.31, 1.5, -2.5, 0.3, 2.2], "bonds_at_the_saddle": "C–O 1.80 Å", "log10_prefactor": 13.5}, {"step": "CH3CO* + H* → CH3CHO*", "times": "6", "rev-vdW-DF2": [-0.38, 0.31, 8.9, 9.5, 9.9], "r²SCAN+rVV10": [-0.44, 0.28, 9.2, 9.7, 10.1], "optB88-vdW": [-0.36, 0.34, 8.6, 9.2, 9.6], "RPBE": [-0.26, 0.41, 7.8, 8.6, 9.1], "bonds_at_the_saddle": "C–H 1.79 Å", "log10_prefactor": 12.2}, {"step": "CH3CHO* → CH3CHO(g)", "times": "6", "rev-vdW-DF2": [1.68, 1.68, 0.3, 3.3, 5.4], "r²SCAN+rVV10": [1.59, 1.59, 1.2, 4.0, 6.0], "optB88-vdW": [1.81, 1.81, -1.1, 2.1, 4.3], "RPBE": [1.03, 1.03, 7.2, 8.9, 10.2], "log10_prefactor": 18.0}, {"step": "CH3CC* + H* → CH3CCH*", "times": "6", "rev-vdW-DF2": [-0.41, 0.5, 7.8, 8.7, 9.4], "r²SCAN+rVV10": [-0.44, 0.33, 9.6, 10.2, 10.6], "optB88-vdW": [-0.46, 0.6, 6.8, 7.9, 8.6], "RPBE": [0.61, 6.6, 7.7, 8.5], "bonds_at_the_saddle": "C–H 1.78 Å", "log10_prefactor": 13.1}, {"step": "CH3CCH* → CH3CCH(g)", "times": "6", "rev-vdW-DF2": [1.65, 1.65, -0.1, 2.8, 4.9], "r²SCAN+rVV10": [1.53, 1.53, 1.2, 3.9, 5.8], "optB88-vdW": [1.75, 1.75, -1.2, 1.9, 4.1], "RPBE": [1.16, 1.16, 5.1, 7.1, 8.5], "log10_prefactor": 17.3}, {"step": "Ru* → Ru(s)", "times": "4", "reaction_energy_eV": {"rev-vdW-DF2": -1.54, "r²SCAN+rVV10": -1.83, "optB88-vdW": -1.37, "RPBE": -1.11}}, {"step": "1/5 Ru4Al13(s) → 4/5 RuAl2(s) + Al*", "times": "13", "reaction_energy_eV": {"rev-vdW-DF2": 0.85, "r²SCAN+rVV10": 1.13, "optB88-vdW": 0.81, "RPBE": 0.8}}, {"step": "4/13 Ru(s) + Al* → 1/13 Ru4Al13(s)", "times": "13", "reaction_energy_eV": {"rev-vdW-DF2": -1.43, "r²SCAN+rVV10": -1.78, "optB88-vdW": -1.38, "RPBE": -1.39}}]}, {"dose": "Al(CH3)2Cl", "sum": "52/5 RuAl2(s) + 26 Al(CH3)2Cl(g) → 13/5 Ru4Al13(s) + 13 Al(CH3)Cl2(g) + 39 CH3(g)", "steps": [{"step": "Al(CH3)2Cl(g) → Al(CH3)2Cl*", "times": "26", "rev-vdW-DF2": [-1.77, 0.0, 4.7, 4.9, 4.8], "r²SCAN+rVV10": [-1.95, 0.0, 4.0, 4.8, 4.8], "optB88-vdW": [-1.79, 0.0, 4.5, 4.9, 4.8], "RPBE": [-0.88, 0.0, 4.9, 4.9, 4.8]}, {"step": "Al(CH3)2Cl* → Al(CH3)2* + Cl*", "times": "13", "rev-vdW-DF2": [7.4, 8.4, 9.1], "r²SCAN+rVV10": [0.68, 0.68, 6.0, 7.2, 8.1], "optB88-vdW": [0.52, 0.52, 7.7, 8.7, 9.3], "RPBE": [0.38, 0.46, 8.2, 9.1, 9.7], "bonds_at_the_saddle": "Al–Cl 3.73 Å", "log10_prefactor": 13.2}, {"step": "Al(CH3)2Cl* → Al(CH3)Cl* + CH3*", "times": "13", "rev-vdW-DF2": [0.43, 0.88, 3.9, 5.6, 6.7], "r²SCAN+rVV10": [0.64, 1.2, 0.5, 2.7, 4.3], "optB88-vdW": [0.36, 0.81, 4.7, 6.2, 7.2], "RPBE": [0.23, 0.79, 4.9, 6.4, 7.4], "bonds_at_the_saddle": "Al–C 3.41 Å", "log10_prefactor": 13.3}, {"step": "Al(CH3)2* → Al(CH3)* + CH3*", "times": "13", "rev-vdW-DF2": [0.34, 0.6, 6.4, 7.4, 8.2], "r²SCAN+rVV10": [0.66, 0.93, 2.8, 4.5, 5.7], "optB88-vdW": [0.33, 0.55, 6.9, 7.9, 8.6], "RPBE": [0.27, 0.68, 5.5, 6.7, 7.6], "bonds_at_the_saddle": "Al–C 3.56 Å", "log10_prefactor": 12.7}, {"step": "Al(CH3)Cl* + Cl* → Al(CH3)Cl2*", "times": "13", "rev-vdW-DF2": [-0.48, 0.04, 11.6, 11.7, 11.8], "r²SCAN+rVV10": [-0.62, 0.04, 11.6, 11.7, 11.8], "optB88-vdW": [-0.45, 0.04, 11.6, 11.7, 11.8], "RPBE": [-0.32, 0.13, 10.7, 11.0, 11.1], "bonds_at_the_saddle": "Al–Cl 3.89 Å", "log10_prefactor": 12.1}, {"step": "Al(CH3)Cl2* → Al(CH3)Cl2(g)", "times": "13", "rev-vdW-DF2": [2.19, 2.19, -4.9, -1.0, 1.8], "r²SCAN+rVV10": [2.31, 2.31, -6.1, -2.0, 0.9], "optB88-vdW": [2.25, 2.25, -5.4, -1.4, 1.4], "RPBE": [1.35, 1.35, 4.1, 6.5, 8.1], "log10_prefactor": 18.3}, {"step": "Al(CH3)* → Al* + CH3*", "times": "13", "rev-vdW-DF2": [-0.21, 0.18, 10.7, 11.0, 11.3], "r²SCAN+rVV10": [-0.04, 0.4, 8.4, 9.1, 9.6], "optB88-vdW": [-0.28, 0.11, 11.5, 11.7, 11.8], "RPBE": [-0.32, 0.21, 10.4, 10.8, 11.1], "bonds_at_the_saddle": "Al–C 2.97 Å", "log10_prefactor": 12.7}, {"step": "4/5 RuAl2(s) + Al* → 1/5 Ru4Al13(s)", "times": "13", "reaction_energy_eV": {"rev-vdW-DF2": -0.85, "r²SCAN+rVV10": -1.13, "optB88-vdW": -0.81, "RPBE": -0.8}}, {"step": "CH3* → CH3(g)", "times": "39", "rev-vdW-DF2": [2.35, 2.35, -8.4, -4.3, -1.4], "r²SCAN+rVV10": [2.12, 2.12, -5.9, -2.2, 0.3], "optB88-vdW": [2.38, 2.38, -8.7, -4.5, -1.6], "RPBE": [2.03, 2.03, -5.0, -1.5, 1.0], "log10_prefactor": 16.4}]}, {"dose": "H2", "sum": "12 H2(g) + 12 O* → 12 H2O(g)", "steps": [{"step": "H2(g) → H2*", "times": "12", "rev-vdW-DF2": [-0.05, 0.0, 5.8, 5.7, 5.7], "r²SCAN+rVV10": [-0.04, 0.0, 5.8, 5.7, 5.7], "optB88-vdW": [-0.06, 0.0, 5.8, 5.7, 5.7], "RPBE": [0.01, 0.01, 5.8, 5.7, 5.7]}, {"step": "H2* → 2 H*", "times": "12", "rev-vdW-DF2": [-0.34, 0.86, 1.5, 2.9, 3.9], "r²SCAN+rVV10": [-0.15, 0.84, 1.6, 3.0, 4.0], "optB88-vdW": [-0.44, 0.91, 0.9, 2.4, 3.4], "RPBE": [-0.33, 0.98, 0.2, 1.8, 3.0], "bonds_at_the_saddle": "H–H 1.11 Å", "log10_prefactor": 10.4}, {"step": "H* + O* → OH*", "times": "24", "rev-vdW-DF2": [-0.07, 0.89, 3.7, 5.3, 6.4], "r²SCAN+rVV10": [-0.29, 0.73, 5.3, 6.6, 7.5], "optB88-vdW": [0.07, 1.06, 1.8, 3.7, 5.1], "RPBE": [-0.08, 0.95, 2.9, 4.7, 5.9], "bonds_at_the_saddle": "O–H 1.38 Å", "log10_prefactor": 13.0}, {"step": "2 OH* → H2O* + O*", "times": "12", "note": "Its lowest proposed path had no saddle. Any further barrier is the height of a pose on that path over the lowest one.", "rev-vdW-DF2": [1.03, 1.03, 2.8, 4.8, 6.2], "r²SCAN+rVV10": [1.04, 1.04, 2.7, 4.7, 6.2], "optB88-vdW": [1.05, 1.05, 2.6, 4.7, 6.1], "RPBE": [1.01, 1.02, 2.9, 4.9, 6.2], "log10_prefactor": 13.9}, {"step": "H2O* → H2O(g)", "times": "12", "rev-vdW-DF2": [0.6, 0.6, 9.6, 10.5, 11.1], "r²SCAN+rVV10": [0.69, 0.69, 8.6, 9.7, 10.4], "optB88-vdW": [0.6, 0.6, 9.6, 10.5, 11.1], "RPBE": [0.29, 0.29, 12.9, 13.1, 13.1], "log10_prefactor": 15.8}]}]}, "competing_reactions": {"fastest_steps_of_each_reactant_and_ligand": {"Ru(acac)3*": [{"step": "Ru(acac)3* + H* → Ru(acac)2* + Hacac*", "note": "Its top isn't a converged saddle, but is held where a learned potential's was.", "rev-vdW-DF2": [10.4, 10.7, 10.9], "r²SCAN+rVV10": [-4.24, 0.0, 12.7, 12.6, 12.6], "optB88-vdW": [-4.16, 0.27, 9.3, 9.8, 10.2], "RPBE": [-3.81, 0.23, 9.8, 10.2, 10.5], "log10_prefactor": 12.2}, {"step": "Ru(acac)3* → Ru(acac)2* + acac*", "values": "as above"}, {"step": "Ru(acac)3* → Ru(CH3C(O)CC(CH3)O)(acac)2* + H*", "rev-vdW-DF2": [-7.6, -4.4, -2.1], "r²SCAN+rVV10": [-2.31, 2.32, -11.2, -7.4, -4.6], "optB88-vdW": [-2.63, 2.04, -8.2, -4.9, -2.5], "RPBE": [-1.74, 3.02, -18.7, -13.5, -9.9], "bonds_at_the_saddle": "C–H 1.47 Å", "log10_prefactor": 13.1}, {"step": "Ru(acac)3* → Ru(acac)3(g)", "rev-vdW-DF2": [-15.2, -8.7, -4.2], "r²SCAN+rVV10": [3.42, 3.42, -14.5, -8.2, -3.8], "optB88-vdW": [3.85, 3.85, -19.1, -12.0, -7.0], "RPBE": [0.87, 0.87, 12.7, 13.1, 13.1], "log10_prefactor": 21.9}], "Al(CH3)2Cl*": [{"step": "Al(CH3)2Cl* → Al(CH3)2* + Cl*", "values": "as above"}, {"step": "Al(CH3)2Cl* → Al(CH3)Cl* + CH3*", "values": "as above"}, {"step": "Al(CH3)2Cl* → Al(CH3)2Cl(g)", "rev-vdW-DF2": [1.77, 1.77, 0.4, 3.6, 5.7], "r²SCAN+rVV10": [1.95, 1.95, -1.5, 2.0, 4.4], "optB88-vdW": [1.79, 1.79, 0.3, 3.4, 5.6], "RPBE": [0.88, 0.88, 9.9, 11.4, 12.4], "log10_prefactor": 19.2}], "H2*": [{"step": "H2* → H2(g)", "rev-vdW-DF2": [0.05, 0.05, 11.7, 11.7, 11.6], "r²SCAN+rVV10": [0.04, 0.04, 11.8, 11.7, 11.6], "optB88-vdW": [0.06, 0.06, 11.6, 11.6, 11.5], "RPBE": [-0.01, 0.0, 12.3, 12.1, 12.0], "log10_prefactor": 12.1}, {"step": "H2* → 2 H*", "values": "as above"}], "acac*": [{"step": "acac* → CH3C(CH)O* + CH3CO*", "values": "as above"}, {"step": "acac* → CH3CCHC(CH3)O* + O*", "rev-vdW-DF2": [-0.13, 0.65, 6.7, 7.9, 8.7], "r²SCAN+rVV10": [0.04, 0.67, 6.5, 7.7, 8.6], "optB88-vdW": [-0.24, 0.58, 7.5, 8.5, 9.3], "RPBE": [-0.19, 0.64, 6.8, 8.0, 8.8], "bonds_at_the_saddle": "C–O 1.93 Å", "log10_prefactor": 13.7}, {"step": "acac* → CH3C(O)CC(CH3)O* + H*", "values": "as above"}], "CH3*": [{"step": "CH3* → CH2* + H*", "rev-vdW-DF2": [0.78, 1.94, -7.1, -3.8, -1.4], "r²SCAN+rVV10": [1.02, 2.0, -7.7, -4.3, -1.8], "optB88-vdW": [0.7, 2.04, -8.2, -4.7, -2.2], "RPBE": [0.83, 2.09, -8.7, -5.1, -2.5], "bonds_at_the_saddle": "C–H 1.45 Å", "log10_prefactor": 13.3}, {"step": "CH3* → CH3(g)", "values": "as above"}]}, "the_precursor_alone": {"about": "One dose and purge of the precursor on the clean face at 400 °C, in rev-vdW-DF2's simulation.", "gases_given_off_less_taken_up_per_nm2": {"CH3CCH(g)": 4.9, "Ru(acac)3(g)": -3.5, "CH3CHCHC(CH3)O(g)": 3.2, "C2H2(g)": 3.1, "CH3CHO(g)": 2.5, "CH2CCHCCH(g)": 1.2, "CO(g)": 0.73}, "left_on_each_nm2": {"O*": 14}, "one_of_its_routes": "Ru(acac)3(g) → Ru(s) + 9/4 CH3CHCHC(CH3)O(g) + 3/4 CH2CCHCCH(g) + 15/4 O*", "steps": [{"step": "Ru(acac)3(g) → Ru(acac)3*", "values": "as above"}, {"step": "Ru(acac)3* → Ru(acac)2* + acac*", "values": "as above"}, {"step": "Ru(acac)2* → Ru(acac)* + acac*", "values": "as above"}, {"step": "Ru(acac)* → Ru* + acac*", "values": "as above"}, {"step": "acac* → CH3CCHC(CH3)O* + O*", "times": "3", "values": "as above"}, {"step": "CH3CCHC(CH3)O* → CH3CCHCCH3* + O*", "times": "3/4", "rev-vdW-DF2": [-0.39, 0.55, 7.7, 8.6, 9.3], "r²SCAN+rVV10": [-0.28, 0.55, 7.6, 8.6, 9.3], "optB88-vdW": [-0.52, 0.43, 8.9, 9.7, 10.2], "RPBE": [-0.37, 0.61, 7.0, 8.1, 8.9], "bonds_at_the_saddle": "C–O 2.10 Å", "log10_prefactor": 13.5}, {"step": "CH3CCHCCH3* → CH3CCHCCH2* + H*", "times": "3/4", "rev-vdW-DF2": [0.37, 1.24, 0.5, 2.5, 4.0], "r²SCAN+rVV10": [0.51, 1.39, -1.1, 1.2, 2.9], "optB88-vdW": [0.26, 1.24, 0.5, 2.6, 4.0], "RPBE": [0.18, 1.27, 0.2, 2.3, 3.8], "bonds_at_the_saddle": "C–H 1.81 Å", "log10_prefactor": 13.4}, {"step": "CH3CCHCCH2* → CH2CCHCCH2* + H*", "times": "3/4", "rev-vdW-DF2": [0.61, 1.36, -0.8, 1.4, 3.0], "r²SCAN+rVV10": [0.82, 1.55, -2.8, -0.3, 1.6], "optB88-vdW": [0.56, 1.38, -1.0, 1.3, 2.9], "RPBE": [0.72, 1.59, -3.2, -0.6, 1.3], "bonds_at_the_saddle": "C–H 1.79 Å", "log10_prefactor": 13.4}, {"step": "CH2CCHCCH2* → CH2CCHCCH* + H*", "times": "3/4", "rev-vdW-DF2": [0.21, 0.95, 3.6, 5.1, 6.1], "r²SCAN+rVV10": [0.09, 0.82, 5.0, 6.2, 7.1], "optB88-vdW": [0.42, 1.16, 1.4, 3.3, 4.6], "RPBE": [0.59, 1.4, -1.2, 1.1, 2.8], "bonds_at_the_saddle": "C–H 1.77 Å", "log10_prefactor": 13.4}, {"step": "CH3CCHC(CH3)O* + H* → CH3CHCHC(CH3)O*", "times": "9/4", "rev-vdW-DF2": [-0.92, 0.45, 8.6, 9.5, 10.1], "r²SCAN+rVV10": [-1.19, 0.26, 10.6, 11.1, 11.5], "optB88-vdW": [-0.85, 0.48, 8.2, 9.2, 9.8], "RPBE": [-0.91, 0.32, 10.0, 10.6, 11.0], "bonds_at_the_saddle": "C–H 1.83 Å", "log10_prefactor": 13.4}, {"step": "CH3CHCHC(CH3)O* → CH3CHCHC(CH3)O(g)", "times": "9/4", "rev-vdW-DF2": [2.71, 2.71, -9.4, -4.5, -1.0], "r²SCAN+rVV10": [2.69, 2.69, -9.2, -4.3, -0.9], "optB88-vdW": [2.83, 2.83, -10.6, -5.5, -1.9], "RPBE": [1.6, 1.6, 2.4, 5.3, 7.3], "log10_prefactor": 19.4}, {"step": "CH2CCHCCH* → CH2CCHCCH(g)", "times": "3/4", "rev-vdW-DF2": [3.07, 3.07, -12.3, -6.6, -2.7], "r²SCAN+rVV10": [3.26, 3.26, -14.3, -8.3, -4.1], "optB88-vdW": [2.9, 2.9, -10.5, -5.1, -1.4], "RPBE": [1.78, 1.78, 1.5, 4.7, 7.0], "log10_prefactor": 20.4}, {"step": "Ru* → Ru(s)", "values": "as above"}]}, "by_thermodynamics": {"about": "Each reactant's most favourable overall reaction by itself or with the film, whatever its rate, among the calculated solids and this network's gases, by rev-vdW-DF2's free energy at 300 °C.", "Ru(acac)3": {"reaction": "4 RuAl(s) + Ru(acac)3(g) → 2 Al2O3(s) + 5 Ru(s) + 39/4 C(s) + 21/4 CH4(g)", "electronic energy, and free energy at 200, 300 and 400 °C with each gas at 1 bar, in eV": {"rev-vdW-DF2": [-19.97, -21.89, -22.2, -22.49], "r²SCAN+rVV10": [-20.81, -22.72, -23.04, -23.33], "optB88-vdW": [-20.87, -22.78, -23.1, -23.39], "RPBE": [-15.9, -17.81, -18.13, -18.42]}, "agreement": "The functionals agree on the sign at 300 °C, where they differ by up to 4.97 eV, or 23% of its mean size."}, "Al(CH3)2Cl": {"reaction": "4/3 RuAl(s) + Al(CH3)2Cl(g) → 2/3 Ru2Al3(s) + 1/3 AlCl3(s) + 1/2 C(s) + 3/2 CH4(g)", "electronic energy, and free energy at 200, 300 and 400 °C with each gas at 1 bar, in eV": {"rev-vdW-DF2": [-1.63, -1.45, -1.41, -1.38], "r²SCAN+rVV10": [-1.81, -1.62, -1.59, -1.55], "optB88-vdW": [-1.58, -1.39, -1.36, -1.32], "RPBE": [-1.16, -0.98, -0.95, -0.91]}, "agreement": "The functionals agree on the sign at 300 °C, where they differ by up to 0.64 eV, or 48% of its mean size."}, "H2": "none"}, "decomposition_in_the_gas": {"method": "Single points in Gaussian bases in our DFT code, on PBE0-D3(BJ) structures, for the single steps that a search with the learned potential OrbMol-v2 found likeliest. Saddles have transition-state theory's rates, and bonds that break without one a ceiling, from rejoining at every collision. The rates are for 10 Pa of the vapour in 100 Pa of N2, and are forward ones alone, so less is lost where the products rejoin. Surfaces, chains and routes of several steps aren't counted, and can be far faster. Against 5 measured rates of silanes' and aluminium alkyls' eliminations at high pressure, the rates were off by a mean factor of 18.1 in ωB97M-V, 19.8 in PBE0-D3(BJ) and 86.0 in r²SCAN-D4. As free-energy barriers, in ωB97M-V, 8 differences between them of over 0.2 eV (0.68 on average) were 29% off, and 100% had the right sign. So ωB97M-V missed our pass mark (tenfold, with differences under 50% off and 85% right in sign). No transition metal's rate was checked, nor the slowing at low pressure. These rates aren't in the simulation.", "Ru(acac)3": {"fastest_at_400_°C": "Ru(acac)3 → Ru(CH3C(O)CHCO)(acac)2 + CH3", "log10 of a ceiling on the calculated channels' forward rate per second at 200, 300 and 400 °C": {"ωB97M-V": [-11.2, -6.0, -2.2], "PBE0-D3(BJ)": [-10.8, -5.5, -1.7], "r²SCAN-D4": [-7.6, -3.1, 0.1], "ωB97M(2)": [-9.3, -4.5, -1.1]}}, "Al(CH3)2Cl": {"fastest_at_400_°C": "Al(CH3)2Cl → Al(CH3)Cl + CH3", "doubts": ["Some of these results are doubtful; see the notes after them."], "log10 of a ceiling on the calculated channels' forward rate per second at 200, 300 and 400 °C": {"ωB97M-V": [-21.8, -14.8, -9.9], "PBE0-D3(BJ)": [-19.4, -12.7, -8.2], "r²SCAN-D4": [-18.0, -11.5, -7.2], "ωB97M(2)": [-21.3, -14.4, -9.6], "CCSD(T)": [-20.6, -13.8, -9.1]}, "notes_on_the_results": {"doubts": ["The splitting of Al2(CH3)4Cl2 isn't counted as decomposition. In ωB97M-V, 0.942% of the formula units in 10 Pa are single Al(CH3)2Cl at 100 °C, and 100% at 400 °C. The total lacks their reactions with each other, and the oligomers' own channels."]}}, "H2": {"fastest_at_400_°C": "H2 → 2 H", "log10 of a ceiling on the calculated channels' forward rate per second at 200, 300 and 400 °C": {"ωB97M-V": [-39.8, -31.6, -25.8], "PBE0-D3(BJ)": [-38.0, -30.1, -24.5], "r²SCAN-D4": [-39.4, -31.3, -25.6], "ωB97M(2)": [-39.8, -31.6, -25.8], "CCSD(T)": [-40.2, -31.9, -26.1]}}}}, "simulated_growth": {"about": "Simulated every 25 °C. Growth is the metal's atoms a nm² in the last cycle, and counts from 0.15. It's unlimited, as in chemical vapour deposition, if it's over 30 or if a dose of the precursor by itself still deposits over a quarter as much after 200 to 1,900 s of it, on the shared steps, which lack any traps or routes that this cycle's add. That deposit may then still be changing, by tenfold or more. What one reactant deposits otherwise is named at about that share, and etching is a net loss of the metal. Such rates assume an endless supply of gas. Self-limited growth needn't be saturated, since the cycle may clear the residues that stop a reactant by itself. A window is where growth is self-limited, the metal's share of the deposit is within 9 at.% of the film's, the precursor doesn't go on depositing with its residues, and no foreign solid is named. One is named only if it's favoured at the end of every dose (in unlimited growth, of the precursor's), among the elements and the incomplete set of compounds, nearly all binary, that were calculated. The face also has to hold over one atom a nm² of each of its foreign elements, even if only in whole ligands, so a solid may be favoured within a window too. Of several, the one that gains most for each of its atoms is named, though another may be more stable. Where the cycles swing, and no solid passes that test in all of them, one that passes it in over half of them is named. All four functionals put every checked deposition from a halide, a carbonyl or RuO4 too far uphill, by about half of its enthalpy's mean size, so a lack of growth, or etching, may be false even where they agree.", "doubt": "The precursor's carbon has no sink in the model's main runs, so any that stays shuts the face, and limits the growth by assumption. A lack of deposition by the precursor alone, or a window's upper end, is therefore no sign that it's stable. In the other limit, if its carbon can also become graphite with no barrier, which may be too easy, the precursor alone still stops up to 650 °C in rev-vdW-DF2. Other residues, or fragments that don't reach bare C, can still shut the face, so that is no sign of stability either. Near or below the simulated amounts of O*, DFT's layers rebuild the face or react, so their saturation is unsure, and a real face may go on reacting.", "rev-vdW-DF2": {"°C": [100, 150, 200, 250, 300, 350, 400], "Ru in a cycle": [0, 0.007, 0.014, 0, 0.014, 0.037], "Al in a cycle": [0, 0, 0.064, 0.0084], "Ru from the precursor alone, with no sink for its carbon": [0, 0.019, 0, 0.011, 0, 0, 0], "Ru from the precursor alone, if its residues can form solids, and its carbon graphite, with no barrier": [0, 0.019, 0, 0.021, 0, 0, 0], "still_changing_in_the_last_cycle": "200 to 275 °C", "where_the_layer_swings_from_cycle_to_cycle_so_that_the_last_ones'_mean_is_given": "500 °C", "C left in broken ligands by its first dose": [9.8, 0], "at_400_°C_where_the_cycles_give_no_growth": {"most_limiting_step": "2 OH* → H2O* + O*, in the dose and purge of H2. Its barrier on the bare face is 1.03 eV. Made ten times faster both ways, it raises the growth a few cycles later from 0.037 to 0.079, the most of 46 tried that pile up no residue. Over the last 20 of 200 more cycles the mean growth is 0.11 with that haste, and 0.037 without."}}, "r²SCAN+rVV10": {"°C": [100, 150, 200, 250, 300, 350, 400], "Ru in a cycle": [0, 0, 0, 0, 0.047, 0.13], "Al in a cycle": [0, 0, 14], "Ru from the precursor alone, with no sink for its carbon": [0, 0, 0.011, 0.0061, 0, 0], "Ru from the precursor alone, if its residues can form solids, and its carbon graphite, with no barrier": [0, 0, 0.011, 0.019, 0.0059, 0, 0], "atoms from Al(CH3)2Cl alone, in one dose after a long exposure of the clean face": [0, 0, 0.0052, 0.052, 14], "still_changing_in_the_last_cycle": "200 to 250 °C", "at_275_°C_where_the_cycles_give_no_growth": {"most_limiting_step": "H2* → 2 H*, in the dose and purge of H2. Its barrier on the bare face is 0.84 eV. Made ten times faster both ways, it raises the growth a few cycles later from 7.7e-05 to 0.00022, the most of 3 tried that pile up no residue. Over the last 20 of 200 more cycles the mean growth is 0.00078 with that haste, and 1.2e-05 without."}}, "optB88-vdW": {"outcomes": {"50 to 100 °C": "no growth of RuAl, with solid C favoured", "125 to 550 °C": "no growth of RuAl, with solid Al2O3 favoured", "575 °C": "self-limited growth, off the film's composition, with solid Al2O3 favoured", "600 to 625 °C": "self-limited growth, off the film's composition; a dose converts or removes nearly all of the main solid within reach, so the amounts may depend on that assumed depth"}, "°C": [100, 150, 200, 250, 300, 350, 400], "Ru in a cycle": [0, 0.022, 0, 0, 0, 0, 0], "Al in a cycle": [0, 0, 0, 0, 0, 0], "Ru from the precursor alone, with no sink for its carbon": [0, 0.0053, 0.0088, 0, 0, 0, 0], "Ru from the precursor alone, if its residues can form solids, and its carbon graphite, with no barrier": [0, 0.0053, 0.0088, 0, 0, 0, 0], "still_changing_in_the_last_cycle": "175 to 225 °C", "earlier_cycles_that_did_grow_where_the_last_doesn't,_if_ten_or_more": {"225 °C": 11}, "C left in broken ligands by its first dose": [5.3, 11, 0.0096, 0], "at_400_°C_where_the_cycles_give_no_growth": {"most_limiting_step": "2 OH* → H2O* + O*, in the dose and purge of H2. Its barrier on the bare face is 1.05 eV. Made ten times faster both ways, it raises the growth a few cycles later from 0.0006 to 0.0048, the most of 45 tried that pile up no residue. Over the last 20 of 200 more cycles the mean growth is 0.0048 with that haste, and 0.0006 without."}}, "RPBE": {"°C": [100, 150, 200, 250, 300, 350, 400], "Ru in a cycle": [0, 0, 0, 0, 0, 0, 0], "Al in a cycle": [0, 0.0069, 0.015, 0.16, 2.4, 96], "Ru from the precursor alone, with no sink for its carbon": [0, 0, 0, 0, 0, 0, 0], "Ru from the precursor alone, if its residues can form solids, and its carbon graphite, with no barrier": [0, 0, 0, 0, 0, 0, 0], "atoms from Al(CH3)2Cl alone, in one dose after a long exposure of the clean face": [0, 0, 0.015, 0.14, 2.3, 96], "still_changing_in_the_last_cycle": "175 and 225 to 250 °C", "C left in broken ligands by its first dose": [0, 0], "at_275_°C_where_the_cycles_give_no_growth": {"most_limiting_step": "None was confirmed. Making CH3* → CH3(g) ten times faster both ways raises the growth a few cycles later from 0.00018 to 0.0027, the most of 38 tried that pile up no residue, but that gain fades. Over the last 20 of 200 more cycles the mean growth is 6.1e-05 with that haste, and 9e-05 without. No other step was followed so long."}}}, "one_simulated_cycle": {"about": "Only the largest amounts are given.", "doses": [{"dose": "Ru(acac)3", "gases_given_off_less_taken_up": {"CH3CCH(g)": 0.46, "C2H2(g)": 0.38, "H2(g)": 0.15, "CH3CHO(g)": 0.13, "CH3CCC(CH3)O(g)": 0.038, "CH2CCHCCH(g)": 0.025}, "left_after_its_purge": {"O*": 14}, "change_in_solids": {"RuAl2(s)": 0.36, "Ru4Al13(s)": -0.042}}, {"dose": "Al(CH3)2Cl", "gases_given_off_less_taken_up": {"Al(CH3)2Cl(g)": -50000, "Al(CH3)3(g)": 25000, "Al(CH3)Cl2(g)": 25000, "CH3(g)": 660, "AlCl(g)": 330, "[Al(CH3)2Cl]2(g)": -1.9, "AlCl3(g)": 1.0}, "left_after_its_purge": {"Al*": 1.8, "Cl*": 0.13}, "change_in_solids": {"Ru4Al13(s)": 0.083}}, {"dose": "H2", "gases_given_off_less_taken_up": {"H2(g)": -0.73, "H2O(g)": 0.73, "AlCl(g)": 0.13}, "left_after_its_purge": {"Al*": 1.7}, "change_in_solids": {"RuAl2(s)": 0.069}}]}, "simulated_window_up_to_400_°C": {"rev-vdW-DF2": "none", "r²SCAN+rVV10": "none", "optB88-vdW": "none", "RPBE": "none", "agreement": "No functional has one.", "rev-vdW-DF2, if every adsorbate crowds every other": "none", "rev-vdW-DF2, if a metal atom can join or leave the film with one halogen, as at a kink": "none"}}